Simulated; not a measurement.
{"formula": "RbNa4Br5", "space_group": "C2/m", "property": "spin–orbit splittings at the band edges", "method": {"name": "r²SCAN with spin–orbit coupling", "program": "dft", "known_error": "In our tests on 11 semiconductors with no atom heavier than tellurium, r²SCAN's split-off energies were typically 5% under the measured ones (in Carrier and Wei, arXiv:cond-mat/0403409), while its gaps are usually too narrow, and its spin splittings have had only one test against measurement (Sakano et al., arXiv:1205.3005)."}, "notes": ["The bands, and so the gap, were made self-consistent with spin–orbit coupling, with no atom moved.", "The crystal has an inversion, which with time reversal keeps every level twofold, so no band's spins are split.", "The remaining notes are on the crystal's structure and ground state.", "The gap of a halide in r²SCAN+rVV10 is typically 25 to 35% too narrow, by our tests."], "caution": "Some of these results are doubtful; see the notes after them.", "structure": {"cell": {"a": 14.291, "b": 4.273, "c": 10.713, "beta": 119.5}, "sites": [["Rb", "2a", 0, 0, 0], ["Na", "4i", 0.2007, 0, 0.7861], ["Na", "4i", 0.4052, 0, 0.5987], ["Br", "2c", 0, 0, 0.5], ["Br", "4i", 0.2076, 0, 0.3204], ["Br", "4i", 0.3869, 0, 0.1187]], "relaxed_in": "r²SCAN+rVV10", "starting_structure": "a calculated one from the Alexandria database"}, "values": {"r²SCAN_gap_without_the_coupling_eV": 4.88, "r²SCAN_gap_with_the_coupling_eV": 4.72, "valence_top_at": "Γ", "conduction_bottom_at": "Γ", "valence_spin_splitting_meV": 0, "valence_spin_splitting_coefficient_α_eV_Å": 0, "conduction_spin_splitting_meV": 0, "conduction_spin_splitting_coefficient_α_eV_Å": 0}, "ground_state": {"method": "r²SCAN+rVV10", "program": "dft", "energy_above_hull_meV_per_atom": 29, "magnetic_order": "none"}, "notes_on_the_results": {"notes": ["Without the coupling, the valence edge at Γ has three levels within 32 meV. With it, the second pair of levels there lies 23 meV lower than the first, and the third 276 meV lower. The closest fit to one threefold level has a split-off energy of 263 meV. That doesn't count as a value, since without the coupling another level lies only 197 meV beyond them, and may be among those pairs.", "Without the coupling, the conduction edge isn't a threefold level that lies clear of the other bands, so it gets no split-off energy."]}, "run_times": {"this_property": ["r²SCAN single point, 2 runs (10 atoms): 3 s (36 k-points) and 14 s (144 k-points) on 4 vCPUs.", "r²SCAN single point with band energies (10 atoms, 36 k-points, bands at 86 k-points): 7 s on 16 vCPUs (AMD EPYC).", "r²SCAN single point with band energies (10 atoms, 36 k-points, bands at 5 k-points): 3 s on 4 vCPUs (AMD EPYC).", "r²SCAN+SOC single point with band energies (10 atoms, 36 k-points, with a search for the band edges over many further k-points): 5 s on 16 vCPUs (AMD EPYC).", "Together these used 4.5 vCPU-minutes."]}}